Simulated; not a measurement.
{"formula": "Pt5SiSb", "space_group": "P4/mmm", "property": "electric field gradients and quadrupole couplings", "method": {"name": "r²SCAN", "program": "dft", "known_error": "These runs use's own PAW data, which differ from the ground state's."}, "notes": ["The gradients are for atoms at rest. Vzz is the tensor's principal value of largest size. A coupling is the size of eQVzz/h, for the isotope's tabulated quadrupole moment Q (Stone, IAEA, INDC(NDS)-0833, 2021). A site's number counts its element's sites in the structure's order.", "Spin–orbit coupling is left out, which can move the gradients at and beside Pt and Sb. In our tests it moved some heavy elements' by next to nothing, and Bi's in Bi₂Se₃ by over half."], "caution": "Some of these results are doubtful; see the notes after them.", "values": {"sites": {"Pt1": {"Vzz_1e21_V_per_m2": -14.5, "asymmetry": 0.0, "Vzz_axis": "along c"}, "Pt2": {"Vzz_1e21_V_per_m2": -8.84, "asymmetry": 0.1, "Vzz_axis": "at right angles to c"}, "Si": {"Vzz_1e21_V_per_m2": 0.34, "asymmetry": 0.0}, "Sb": {"Vzz_1e21_V_per_m2": 8.1, "asymmetry": 0.0, "isotope": "121Sb", "quadrupole_coupling_size_MHz": 106, "highest_NQR_line_MHz": 31.9}}}, "structure": {"cell": {"a": 3.959, "c": 7.205}, "sites": [["Pt", "1a", 0, 0, 0], ["Pt", "4i", 0, 0.5, 0.2998], ["Si", "1b", 0, 0, 0.5], ["Sb", "1c", 0.5, 0.5, 0]], "relaxed_in": "r²SCAN", "starting_structure": "a calculated one from the Materials Project"}, "ground_state": {"method": "r²SCAN", "program": "dft", "energy_above_hull_meV_per_atom": 58, "magnetic_order": "none"}, "notes_on_the_results": {"notes": ["By Löwdin's projections in the DFT code, Pt1's d orbitals hold 9.15 electrons, and dxy + dx²−y² − (dxz + dyz)/2 − dz² is −0.05, with z along the axis of Vzz; Pt2's d orbitals hold 9.06 electrons, and dxy + dx²−y² − (dxz + dyz)/2 − dz² is +0.11, with z along the axis of Vzz. These counts move charge from anions to cations, so they compare only between sites with like neighbours, and to about 0.03 electron. A positive imbalance makes Vzz more positive, but uneven p orbitals, which aren't counted, often outweigh it.", "The gradient at Pt1 and Pt2 is what is left of large parts that cancel.", "At Si and Sb, a coarser mesh of k-points may change the gradient by up to a quarter, or by 0.04 × 10²¹ V/m² where it is small.", "We haven't compared a gradient at Pt1 and Pt2 with measurement, so the known error doesn't cover it.", "The remaining notes are on the crystal's structure and ground state.", "Learned potentials relaxed some other structures of this formula and put them higher, and DFT didn't calculate them, so one may still be lower."]}, "run_times": {"this_property": ["r²SCAN single point with electric field gradients (7 atoms, 3,584 k-points): 2.4 min on 4 vCPUs (Intel Xeon).", "r²SCAN single point with electric field gradients on a coarser k-mesh as a check (7 atoms, 1,536 k-points): 17 s on 4 vCPUs (Intel Xeon).", "r²SCAN single point (7 atoms, 810 k-points): 20 s on 4 vCPUs (AMD EPYC).", "Together these used 12 vCPU-minutes."]}}